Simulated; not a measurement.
{"material": "amorphous SiO₂/largely crystalline HfO₂ with an oxide layer of 75% Pb and 25% Cs", "family": "dipole layers between amorphous silica and largely crystalline hafnia", "design": {"dopant": "Cs", "codopant": "Pb", "share": 75}, "added_cations_1e14_per_cm2": {"Cs": 1.81, "Pb": 5.44}, "method": "Learned potentials made this structure. NEP89 quenched the two films, and PET-MAD relaxed them, and then, with every mass set to 25 u, melted the middle of the stack at 5000 K, held it at 3200 K for 4.5 ps, cooled it to 1400 K in 9 ps and then to 100 K, and relaxed it. r²SCAN at 500 eV (PAW, Γ point, dipole correction) then relaxed it for up to 12 steps, towards 0.12 eV/Å. Atoms tagged 0 stayed where the potentials put them, and those tagged 2 moved as one body. The undoped stacks' and crystalline oxides' values were calculated beforehand in the DFT code, with the same PAW files. A threshold shift is the vacuum step of a blank, which is the same stack with a layer of HfO₂, less this stack's.", "check_against_measurements": "This method missed its check: for six elements, differences between mean shifts were 0.32 V off, where 0.25 was allowed and predicting no change gives 0.44. That supports a large change's direction, and not its size. The other quantities are unchecked. No measured shift was compared for Cs. No measured shift was compared for Pb.", "limits": "There is no silicon channel, gate metal or fixed charge, and the layer was put at the interface by hand. The potentials have no explicit long-range electrostatics. PET-MAD's energies favour large dipoles more than r²SCAN's do, so it probably exaggerates differences between layers. The slab's free faces can set its gap. The melt's height is fixed by an assumed volume for each oxide, which the added thickness mostly repeats.", "note": "This is one small glass. Its step scatters from glass to glass by 0.6 to 1.2 V, depending on the layer, so only the mean of many is a prediction. A state's shares are as the DFT code divides it among the atoms, and another division would give other shares.", "zero_of_the_shifts": "The blank only adds HfO₂ to HfO₂, which should shift nothing, yet its vacuum step lies 0.26 ± 0.05 V from that of the stack with no layer, for an unknown cause. So the zero of these shifts is unsure by about that much, and those from the blank were mostly more negative than the measured ones.", "threshold_shift_of_all_cells_V": {"mean": -1.32, "standard_error": 0.08, "cells": 127, "mean_from_the_stack_with_no_layer": -1.052}, "r2SCAN": {"vacuum_step_hafnia_less_silica_eV": -1.286, "slab_gap_eV": 2.942, "highest_filled_state_shares": {"O": 0.68, "Si": 0.01, "Hf": 0.02, "Pb": 0.28, "Cs": 0.0}, "lowest_empty_state_shares": {"O": 0.32, "Si": 0.01, "Hf": 0.01, "Pb": 0.6, "Cs": 0.06}, "threshold_shift_V": -0.263, "largest_force_left_eV_per_angstrom": 0.062, "dopants": {"Cs": {"effective_coordination_number": 7.33, "oxygen_bond_angstrom": 3.139, "share_of_its_oxygens_on_Si": 0.94, "share_of_its_oxygens_on_Hf": 0.12}, "Pb": {"effective_coordination_number": 3.11, "oxygen_bond_angstrom": 2.313, "share_of_its_oxygens_on_Si": 0.6, "share_of_its_oxygens_on_Hf": 0.4}}, "Si_O_Si_bridges": 42, "oxygens_on_one_Si": 12, "O_O_bonds": 0}, "structure_from_the_learned_potentials": {"cell_angstrom": [10.5, 10.5, 30.0], "elements": "O O Si O O O O O O O Si O O O Si Si O O Si Si O O Si Si O O Si O Si Si O Si Si Si Si Si O Si Si O Si O Si O O O O O Si O O O O O O Si O O O O O O O Si O O Si O O O O O Hf O O Hf O O O O O Hf Hf Hf O Hf O O O O Hf O O O Hf O O Hf Hf O O O O O O O Hf O O O Hf Hf Hf O O O O O O O O Hf O O O Hf Hf Hf O Hf O Hf O O Hf O O O O Hf Hf Hf O O O Pb Pb Cs Pb O Pb Pb O O O O Cs Pb O", "tags": "010111010010110100001001011111000111000000000101000011110111110111111000211212212211112222212211112211211212211121122121221121121222211211221221111111111111111", "positions_angstrom": [[8.918, 8.432, 8.4], [3.655, 1.608, 11.401], [9.775, 1.052, 7.166], [7.973, 10.152, 10.063], [10.408, 9.212, 10.461], [5.73, 0.139, 11.117], [4.837, 8.443, 7.998], [6.25, 6.376, 12.386], [6.283, 1.078, 8.613], [0.777, 1.049, 6.578], [6.936, 7.959, 16.218], [5.702, 6.305, 5.569], [1.294, 0.952, 12.177], [1.941, 3.544, 11.904], [7.134, 6.383, 6.441], [2.056, 10.475, 13.284], [3.78, 4.45, 5.314], [2.109, 9.531, 5.454], [1.842, 8.138, 6.295], [5.511, 2.351, 7.968], [6.816, 7.283, 14.721], [2.535, 3.349, 7.268], [4.111, 5.93, 5.965], [7.851, 3.736, 10.398], [6.579, 3.515, 7.745], [1.142, 9.268, 13.766], [2.086, 2.056, 11.297], [1.702, 6.207, 11.595], [7.528, 6.552, 13.456], [9.422, 9.83, 9.392], [4.159, 5.885, 7.589], [8.142, 3.76, 7.467], [2.794, 3.078, 8.837], [1.844, 0.683, 16.05], [2.518, 4.919, 11.173], [7.992, 3.618, 13.31], [8.94, 2.442, 6.866], [2.239, 0.499, 6.152], [9.228, 8.556, 6.809], [8.087, 7.658, 6.04], [5.133, 6.892, 8.432], [8.111, 5.044, 6.442], [3.501, 2.99, 6.003], [4.367, 2.756, 9.036], [4.866, 2.257, 6.493], [6.492, 3.052, 13.101], [2.849, 6.98, 5.646], [6.491, 4.627, 10.409], [3.508, 9.333, 8.327], [3.264, 0.193, 7.433], [6.653, 6.576, 7.984], [2.259, 8.384, 7.864], [5.002, 6.738, 10.028], [4.101, 5.028, 11.717], [2.09, 1.694, 17.275], [4.114, 0.062, 11.206], [0.204, 7.961, 6.352], [2.548, 4.523, 9.59], [7.472, 2.166, 10.532], [7.698, 9.368, 16.041], [3.445, 9.88, 12.541], [0.214, 0.59, 15.837], [8.663, 4.085, 8.978], [6.832, 0.769, 10.092], [3.553, 9.804, 9.879], [8.658, 3.996, 11.781], [5.501, 5.657, 11.151], [1.839, 2.056, 9.672], [8.874, 2.601, 14.172], [9.102, 10.183, 6.557], [2.8, 1.732, 5.221], [9.939, 0.973, 8.786], [10.363, 7.984, 24.352], [10.389, 0.092, 19.118], [7.198, 4.708, 18.837], [6.863, 2.736, 24.355], [1.493, 2.744, 20.786], [1.616, 4.029, 24.727], [3.363, 1.261, 22.965], [6.465, 2.181, 19.702], [10.361, 9.236, 22.769], [3.363, 2.735, 24.353], [6.961, 3.888, 20.641], [10.384, 9.328, 20.668], [10.368, 5.606, 19.048], [3.246, 3.894, 20.632], [8.613, 1.59, 24.779], [3.363, 6.512, 22.967], [6.864, 6.511, 22.967], [8.612, 9.279, 24.727], [8.613, 5.399, 23.254], [8.583, 5.256, 21.066], [10.364, 6.514, 22.963], [1.612, 1.588, 24.777], [8.586, 1.318, 19.287], [3.663, 2.14, 19.68], [7.952, 5.089, 14.025], [1.812, 6.396, 19.074], [3.363, 7.985, 24.354], [5.113, 1.589, 24.778], [10.378, 2.616, 18.914], [3.732, 7.664, 19.38], [10.362, 1.262, 22.966], [8.205, 1.72, 17.37], [5.338, 7.97, 16.676], [5.114, 6.839, 24.779], [3.144, 9.022, 20.692], [6.862, 9.234, 22.77], [10.362, 3.986, 22.772], [4.947, 0.074, 17.404], [5.11, 0.771, 19.229], [3.7, 8.723, 17.563], [6.864, 7.984, 24.354], [5.39, 3.369, 16.137], [3.03, 4.833, 18.887], [5.109, 4.03, 24.727], [8.61, 4.031, 24.729], [1.645, 5.25, 21.092], [6.863, 1.262, 22.967], [3.086, 10.168, 19.054], [8.615, 6.838, 24.779], [5.113, 0.149, 23.254], [8.646, 10.445, 21.159], [1.376, 7.964, 20.398], [3.363, 3.985, 22.769], [10.35, 3.998, 20.49], [7.083, 9.002, 20.617], [1.612, 0.149, 23.252], [5.102, 4.697, 21.077], [5.113, 5.399, 23.254], [5.112, 9.279, 24.727], [8.612, 0.15, 23.254], [6.863, 3.984, 22.771], [5.083, 10.033, 20.95], [1.588, 1.399, 19.256], [1.611, 9.28, 24.725], [7.812, 7.016, 17.243], [8.965, 8.074, 20.122], [3.363, 9.234, 22.77], [10.363, 2.735, 24.355], [8.258, 6.411, 19.1], [1.612, 5.4, 23.254], [1.612, 6.839, 24.779], [8.707, 2.734, 20.764], [6.609, 7.28, 19.893], [5.253, 5.029, 17.498], [4.595, 3.218, 14.123], [8.805, 10.4, 12.978], [9.839, 2.8, 16.215], [2.328, 9.656, 16.375], [0.062, 8.805, 15.752], [10.076, 6.955, 10.931], [8.751, 7.358, 12.816], [2.208, 7.265, 17.34], [1.644, 10.483, 21.129], [7.057, 10.274, 19.124], [3.427, 7.19, 13.951], [6.613, 0.909, 15.983], [2.513, 0.97, 14.547]]}, "structure_after_r2SCAN": {"cell_angstrom": [10.5, 10.5, 30.0], "elements": "O O Si O O O O O O O Si O O O Si Si O O Si Si O O Si Si O O Si O Si Si O Si Si Si Si Si O Si Si O Si O Si O O O O O Si O O O O O O Si O O O O O O O Si O O Si O O O O O Hf O O Hf O O O O O Hf Hf Hf O Hf O O O O Hf O O O Hf O O Hf Hf O O O O O O O Hf O O O Hf Hf Hf O O O O O O O O Hf O O O Hf Hf Hf O Hf O Hf O O Hf O O O O Hf Hf Hf O O O Pb Pb Cs Pb O Pb Pb O O O O Cs Pb O", "tags": "010111010010110100001001011111000111000000000101000011110111110111111000211212212211112222212211112211211212211121122121221121121222211211221221111111111111111", "positions_angstrom": [[8.918, 8.432, 8.4], [3.716, 1.606, 11.366], [9.775, 1.052, 7.166], [8.022, 10.169, 10.055], [10.512, 9.205, 10.352], [5.776, 0.118, 11.096], [4.837, 8.443, 7.998], [6.286, 6.404, 12.421], [6.283, 1.078, 8.613], [0.777, 1.049, 6.578], [7.606, 8.258, 15.94], [5.702, 6.305, 5.569], [1.369, 0.958, 12.168], [2.015, 3.547, 11.918], [7.134, 6.383, 6.441], [2.218, 10.578, 13.288], [3.78, 4.45, 5.314], [2.109, 9.531, 5.454], [1.842, 8.138, 6.295], [5.511, 2.351, 7.968], [7.44, 7.622, 14.439], [2.535, 3.349, 7.268], [4.111, 5.93, 5.965], [7.889, 3.739, 10.401], [6.579, 3.515, 7.745], [1.294, 9.474, 13.953], [2.151, 2.068, 11.293], [1.769, 6.21, 11.576], [7.764, 6.65, 13.186], [9.455, 9.835, 9.368], [4.159, 5.885, 7.589], [8.142, 3.76, 7.467], [2.794, 3.078, 8.837], [2.401, 1.024, 15.911], [2.582, 4.916, 11.176], [8.233, 3.73, 13.264], [8.94, 2.442, 6.866], [2.239, 0.499, 6.152], [9.228, 8.556, 6.809], [8.087, 7.658, 6.04], [5.133, 6.892, 8.432], [8.111, 5.044, 6.442], [3.501, 2.99, 6.003], [4.367, 2.756, 9.036], [4.866, 2.257, 6.493], [6.728, 3.141, 13.142], [2.849, 6.98, 5.646], [6.55, 4.654, 10.449], [3.508, 9.333, 8.327], [3.264, 0.193, 7.433], [6.653, 6.576, 7.984], [2.259, 8.384, 7.864], [5.035, 6.748, 10.03], [4.164, 5.023, 11.712], [2.81, 2.103, 17.031], [4.163, 0.057, 11.182], [0.204, 7.961, 6.352], [2.572, 4.526, 9.589], [7.477, 2.18, 10.54], [8.452, 9.633, 15.776], [3.515, 9.861, 12.511], [0.758, 1.019, 15.858], [8.663, 4.085, 8.978], [6.868, 0.773, 10.084], [3.564, 9.802, 9.871], [8.81, 4.0, 11.704], [5.55, 5.69, 11.165], [1.849, 2.061, 9.678], [9.16, 2.763, 14.142], [9.102, 10.183, 6.557], [2.8, 1.732, 5.221], [9.939, 0.973, 8.786], [11.115, 8.326, 24.085], [11.132, 0.458, 18.852], [7.907, 5.066, 18.574], [7.615, 3.079, 24.088], [2.236, 3.122, 20.514], [2.368, 4.372, 24.46], [4.115, 1.603, 22.698], [7.209, 2.535, 19.484], [11.113, 9.578, 22.502], [4.115, 3.077, 24.086], [7.696, 4.251, 20.382], [11.13, 9.686, 20.396], [11.113, 5.972, 18.789], [4.004, 4.261, 20.366], [9.365, 1.933, 24.512], [4.115, 6.854, 22.7], [7.616, 6.853, 22.7], [9.363, 9.622, 24.46], [9.365, 5.741, 22.987], [9.324, 5.628, 20.787], [11.116, 6.856, 22.696], [2.364, 1.931, 24.51], [9.309, 1.693, 19.052], [4.407, 2.51, 19.428], [8.194, 5.242, 13.89], [2.575, 6.76, 18.806], [4.115, 8.328, 24.087], [5.864, 1.931, 24.511], [11.1, 2.989, 18.649], [4.476, 8.043, 19.112], [11.114, 1.605, 22.699], [8.86, 2.134, 17.164], [6.042, 8.326, 16.431], [5.866, 7.181, 24.512], [3.888, 9.389, 20.422], [7.614, 9.577, 22.503], [11.114, 4.328, 22.505], [5.667, 0.407, 17.169], [5.846, 1.139, 18.965], [4.404, 9.109, 17.295], [7.616, 8.326, 24.087], [5.996, 3.507, 16.079], [3.833, 5.212, 18.627], [5.861, 4.372, 24.46], [9.361, 4.373, 24.462], [2.406, 5.612, 20.822], [7.615, 1.604, 22.7], [3.819, 10.55, 18.814], [9.367, 7.181, 24.512], [5.865, 0.491, 22.987], [9.393, 10.798, 20.895], [2.117, 8.334, 20.117], [4.115, 4.328, 22.502], [11.092, 4.368, 20.215], [7.833, 9.371, 20.335], [2.364, 0.492, 22.984], [5.851, 5.07, 20.829], [5.865, 5.742, 22.988], [5.864, 9.622, 24.46], [9.363, 0.492, 22.987], [7.614, 4.326, 22.504], [5.838, 10.39, 20.678], [2.334, 1.774, 19.007], [2.363, 9.622, 24.458], [8.491, 7.303, 16.951], [9.722, 8.479, 19.728], [4.115, 9.576, 22.503], [11.115, 3.077, 24.088], [9.0, 6.762, 18.828], [2.364, 5.742, 22.988], [2.364, 7.181, 24.512], [9.451, 3.108, 20.519], [7.378, 7.625, 19.663], [5.987, 5.368, 17.234], [4.883, 3.434, 14.207], [9.065, 10.315, 12.852], [10.428, 3.201, 15.992], [2.958, 10.049, 16.255], [0.314, 9.305, 16.083], [10.281, 6.892, 10.536], [8.852, 7.277, 12.214], [2.954, 7.582, 17.08], [2.379, 10.846, 20.87], [7.804, 10.636, 18.846], [3.276, 7.205, 13.976], [7.287, 1.368, 15.705], [2.867, 1.219, 14.327]]}, "run_times": ["melt and quench of 2 cells with the learned potential PET-MAD, 64 runs (159 atoms): 3,173 to 6,071 s each on 4 vCPUs (AMD EPYC).", "r²SCAN relaxation, 127 runs (159 atoms): 117 to 1,198 s each on 16 vCPUs (AMD EPYC, Intel Xeon).", "HSE06 single point, 4 runs (159 atoms): 474 to 796 s each on 16 vCPUs (AMD EPYC, Intel Xeon)."]}